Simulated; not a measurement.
{"property": "capture of carriers at a defect's level", "host": "zinc-blende GaAs", "formula": "GaAs", "space_group": "F-43m", "defect": "O on a site of As next to a vacancy of As", "symbol": "O_As–v_As", "level": "(+2/+1)", "series": ["Capture at the levels of O_As–v_As in zinc-blende GaAs", "Capture at the (+2/+1) level of O_As in zinc-blende GaAs, alone and with a neighbouring defect", "Capture at the (+2/+1) level of v_As in zinc-blende GaAs, alone and with a neighbouring defect"], "method": "Every value is calculated by DFT, and not measured, in our plane-wave PAW DFT code. Each is under its method's name: the screened hybrid HSE06; DD-r²SCAN, which is r²SCAN with a share of 1/ε∞ = 0.086 of unscreened exact exchange; the middle-range hybrid HISS; or plain r²SCAN, whose gap is too narrow. The cell has 216 sites, on r²SCAN's lattice, with one mean-value k-point and smooth cutoffs centred on 510 eV (HSE06 and HISS) and 540 eV (DD-r²SCAN and r²SCAN). The defect's runs and the band edges take large frozen cores for As. Each charge's start came from a search of many sites, shapes and spins in r²SCAN and HSE06, on an earlier build. HSE06 relaxed those starts. To find two states that a downhill path joins, one charge's structure is then given the other charge and relaxed. Each method relaxed both states at those spins, and followed each along the line through the minima, with closed shells kept unpolarised. Lower electronic states were searched for at both minima's structures, and not at the other points. The points take a looser SCF tolerance than the default, which moved a test's energy by under 0.2 meV. Where the carrier leaves its orbital on the defect, the difference of the two curves is extended as a straight line. Levels have Kumagai and Oba's correction (Phys. Rev. B 89, 195205), and count from that method's own band edges. The ions beyond the cell are added, as a second vibration that a point charge displaces, to the relaxation energies, Huang–Rhys factors, light, barriers and cross-sections. Cross-sections follow Alkauskas, Yan and Van de Walle (Phys. Rev. B 90, 075202), on each method's anharmonic curves. All take HSE06's electron–phonon coupling with the bands within 26 meV of the edge, uncorrected for the cell's charge, and a point charge's Sommerfeld factor at HSE06's harmonic mean mass. That analysis is by our own code. There is no spin–orbit coupling, dispersion term, vibrational entropy or narrowing of the gap by vibrations.", "lab_check": {"result": "This kind missed most of the marks that were set before it was compared with measurements. Only its levels passed. The figures are HSE06's, mostly for Si, Ge and GaN, and no gate oxide or silicon nitride was checked.", "levels": "Passed in HSE06 and DD-r²SCAN, and missed in the other two. 55 of 57 were found, and missed by 0.13 eV on average (10% of the gap), and by up to 0.67. DD-r²SCAN's missed by 0.13, HISS's by 0.18 and r²SCAN's by 0.28. Differences within a host missed by 0.14 eV, which is 90% of their mean size, though those over 0.2 eV had the right sign in 93% of pairs. The only three in oxides (Ga₂O₃ and ZnO) were all about 0.4 eV too shallow (34 to 71% of their depth). HSE06's gaps of GaN and AlN are 8% too narrow, and the other hybrids' 5 to 16% too wide. Oxides' gaps may be further off.", "relaxation_energies": "Missed. 20 were too large by 0.17 eV on average (53% of the measured mean), as an offset and not a factor, and the other hybrids' were larger still. In GaN about 0.07 eV of that comes from how the measured ones are defined. Changes within a host were good to 28%, and those over 0.1 eV had the right sign in 96% of pairs. Ten phonon energies were 37% too low, largely as they leave out the ions beyond the cell.", "light": "Missed. All 16 energies were too low, by 0.45 eV on average (17%; DD-r²SCAN's missed by 12% and HISS's by 11%) and by up to 1.3 in ZnO, though changes over 0.2 eV within a host all had the right sign. Ten widths in GaN were within 11% on average, but their order was unreliable.", "cross_sections": "Missed badly. 30 of 44 got a value. The 16 that release under three times their relaxation energy were off by a median factor of 10, and by up to 10⁵. The other 14 were off by a median factor of about 6,000, and by up to 10¹⁰ or more, nearly all too low, as were all 7 at attractive centres.", "barriers": "Missed. The cross-sections' own had a value for only 11, which missed by 0.02 eV on average, or as much as their size. Of the 16 classical barriers on the curves, 8 were under 0.1 eV, and the rest were 0.12 to 2.3 eV. So a high barrier or a small cross-section here doesn't show that the real capture is slow."}, "known_error": "A random sample, of 69 levels of 25 defects, was repeated in HSE06 in a cell about twice as large, at one k-point. In gaps over 2 eV the levels moved by 0.3% of the gap on average, the relaxation energies by 1.5% of their mean and the barriers by 5% of theirs. In narrower gaps those were 1.3%, 7% and 27%, the last mostly in a few cases. Cross-sections typically moved under twofold, but at worst by over 10⁵ (in Ge). By the later, fuller set of those repeats, about one in nine distances between the minima, and one in seven Huang–Rhys factors, moved by 10% or more. Searching 26 crossings in all coordinates changed their barriers by about 20% of their mean, and lowered 5 by over 0.1 eV. In a small cell, VASP's HSE06 repeated 172 sums of the two relaxation energies to 0.3% of their mean in the wider gaps, and to 0.5% in the narrower. In one more it ended in another electronic state, and was 55% higher. A barrier that rests on an extended curve is rough. Searching 61 defects again, with three times the random moves, found a lower state at 7 of their 183 stable charges (4%).", "definitions": "Q is the mass-weighted distance along the straight line from the higher charge's minimum (x = 0) to the lower's (x = 1). A charge's relaxation energy is its energy at the other's structure above its own minimum. Its phonon energy is from the cell's curvature along Q about that minimum, and its Huang–Rhys factor counts the phonons in its relaxation. A barrier on the curves is the least classical energy at which the two states meet, with the carrier at its band's edge. Tunnelling or a crossing off the line can make a real activation energy far lower, and a repulsive centre's field adds to it. Marcus's is (released − λ)²/4λ, for the mean relaxation energy λ, where the two are within twofold. A capture is inverted if it releases more than the final charge's relaxation energy. Light's energies are vertical ones, between the level and that band's edge. They're given where they lie in the gap and both charges keep the carrier on the defect, and don't show that it glows. A width is at half height, for a Gaussian. It takes one vibration along the line for all those in the cell, and so is narrower than they would give wherever soft and stiff ones both take part. A cross-section is for direct capture by many phonons alone, into one final structure, and is the coefficient over √(3kT/m), with the density-of-states mass. It leaves out capture through excited or hydrogen-like states, other vibrations, Auger capture and light, so a real one can be far larger. The carrier is taken to be in its band, though many oxides trap holes by themselves. A host's atom between the sites, with an empty site beside it, has sometimes just swung aside by about 1 Å, with its bonds whole. A small v is a vacancy.", "notes_with_values_in_HSE06_unless_they_name_another_method": ["Some of these results are doubtful; see the notes after them."], "band_gap_eV": {"HSE06": 1.35, "DD-r²SCAN": 1.35, "HISS": 1.72, "r²SCAN": 0.96}, "level_above_valence_band_eV": {"HSE06": 0.44, "DD-r²SCAN": 0.41, "HISS": 0.71, "r²SCAN": 0.16}, "distance_between_the_minima_u½Å": {"HSE06": 7.69, "DD-r²SCAN": 7.53, "HISS": 6.59, "r²SCAN": 7.69}, "longest_move_of_an_atom_Å": {"HSE06": 0.64, "DD-r²SCAN": 0.62, "HISS": 0.55, "r²SCAN": 0.63}, "part_of_each_relaxation_energy_from_ions_beyond_the_cell_eV": 0.01, "states": [{"charge": 2, "net_spin_μB": 0, "structure_in_HSE06": "One Ga lies between the sites, with 2 As at 2.49 Å and 1 Ga at 2.69 Å. One O lies 0.56 Å from a 4-fold site of As, with 3 Ga at 1.98 to 2.00 Å. A 4-fold site of As is empty, 1.84 Å from the Ga and 4.49 Å from the O. A 4-fold site of Ga is empty, 1.19 Å from the Ga and 3.02 Å from the O. The two empty sites are 2.45 Å apart. Those two atoms are 4.14 Å apart.", "relaxation_energy_eV": {"HSE06": 0.54, "DD-r²SCAN": 0.53, "HISS": 0.58, "r²SCAN": 0.46}, "phonon_energy_meV": {"HSE06": 10, "DD-r²SCAN": 11, "HISS": 12, "r²SCAN": 10}, "Huang_Rhys_factor": {"HSE06": 51.0, "DD-r²SCAN": 49.0, "HISS": 49.0, "r²SCAN": 43.0}}, {"charge": 1, "net_spin_μB": 1, "structure_in_HSE06": "One Ga lies between the sites, with 2 As at 2.55 to 2.68 Å and 2 Ga at 2.69 to 3.04 Å. One O lies 0.59 Å from a 4-fold site of As, with 3 Ga at 1.98 to 1.99 Å. A 4-fold site of As is empty, 1.44 Å from the Ga and 4.51 Å from the O. A 4-fold site of Ga is empty, 1.28 Å from the Ga and 3.04 Å from the O. The two empty sites are 2.45 Å apart. Those two atoms are 4.05 Å apart.", "relaxation_energy_eV": {"HSE06": 0.41, "DD-r²SCAN": 0.41, "HISS": 0.38, "r²SCAN": 0.4}, "phonon_energy_meV": {"HSE06": 9, "DD-r²SCAN": 9, "HISS": 9, "r²SCAN": 9}, "Huang_Rhys_factor": {"HSE06": 45.0, "DD-r²SCAN": 47.0, "HISS": 43.0, "r²SCAN": 44.0}}], "electron_capture": {"reaction": "O_As–v_As(+2) + e⁻ → O_As–v_As(+1)", "centre": "attractive", "energy_released_eV": {"HSE06": 0.91, "DD-r²SCAN": 0.94, "HISS": 1.01, "r²SCAN": 0.79}, "barrier_rests_on_an_extended_curve_in": "HSE06, DD-r²SCAN, HISS and r²SCAN", "barrier_on_the_curves_eV": {"HSE06": "0.3 to 0.9, by where the extension begins", "DD-r²SCAN": "0.4 to 1.0, by where the extension begins", "HISS": "0.6 to 1.6, by where the extension begins", "r²SCAN": "0.2 to 0.4, by where the extension begins"}, "Marcus's_barrier_eV": {"HSE06": 0.1, "DD-r²SCAN": 0.12, "HISS": 0.15, "r²SCAN": 0.08}, "emitted_light_eV": {"HSE06": 0.49, "DD-r²SCAN": 0.53, "HISS": 0.63, "r²SCAN": 0.39}, "its_width_at_0_K_eV": {"HSE06": 0.12, "DD-r²SCAN": 0.12, "HISS": 0.12, "r²SCAN": 0.12}, "absorbed_light_that_frees_the_carrier_eV": {"HISS": 1.59}, "no_cross_section": "The curves give none."}, "hole_capture": {"reaction": "O_As–v_As(+1) + h⁺ → O_As–v_As(+2)", "centre": "repulsive", "energy_released_eV": {"HSE06": 0.44, "DD-r²SCAN": 0.41, "HISS": 0.71, "r²SCAN": 0.16}, "barrier_rests_on_an_extended_curve_in": "HISS", "barrier_on_the_curves_eV": {"HSE06": 0.01, "DD-r²SCAN": 0.01, "HISS": 0.01, "r²SCAN": 0.06}, "Marcus's_barrier_eV": {"HSE06": 0.0, "DD-r²SCAN": 0.0, "HISS": 0.03, "r²SCAN": 0.04}, "emitted_light_eV": {"HISS": 0.13}, "absorbed_light_that_frees_the_carrier_eV": {"HSE06": 0.86, "DD-r²SCAN": 0.82, "HISS": 1.09, "r²SCAN": 0.57}, "direct_multiphonon_cross_section_at_300_K_cm²": {"HSE06": 1.6e-15, "DD-r²SCAN": 1.2e-15, "HISS": 1.5e-15, "r²SCAN": 9e-17}, "its_range_among_the_hybrids_in_decades": 0.1, "in_HSE06": {"coupling_eV_per_u½Å": 0.0063, "coupling_taken_at": "O_As–v_As(+2)", "Sommerfeld_factor_at_300_K": 0.13, "coefficient_at_300_K_cm³_per_s": 2.4e-08, "cross_section_cm²": {"150 K": 1.1e-15, "450 K": 1.7e-15}, "its_activation_energy_near_300_K_eV": 0.01}}, "agreement_between_methods": {"the_level_lies": {"in the gap's lower half": "HSE06, DD-r²SCAN, HISS and r²SCAN"}, "the_electron's_capture_is": {"inverted": "HSE06, DD-r²SCAN, HISS and r²SCAN"}, "the_hole's_capture_is": {"not inverted": "HSE06, DD-r²SCAN and r²SCAN", "inverted": "HISS"}, "range_of_λ_among_the_hybrids_as_percent_of_its_mean": 1}, "atoms_in_HSE06": {"orbital_that_takes_the_carrier": "By Löwdin's projections at x = 0.5 and one k-point, which can make like atoms differ, it has 26% on Ga1 (mostly p), 19% on Ga7 (mostly p) and 8% on Ga5 (mostly p), and 10% on the half of the atoms that is furthest from the defect.", "bonds_and_near_distances_that_change_most_Å_from_+2_to_+1": ["Ga7–Ga1 4.127 → 3.043", "Ga6–Ga7 4.699 → 4.179", "Ga5–Ga7 4.361 → 3.952", "Ga1–As2 2.494 → 2.676", "Ga7–As5 2.402 → 2.518", "Ga7–As6 2.396 → 2.464", "As1–Ga1 2.494 → 2.555", "As4–Ga7 2.409 → 2.458", "As4–Ga3 2.534 → 2.502"], "shortest_distances_between_a_vacancy's_neighbours_Å": ["Ga–Ga 2.69 → 2.69 (4.01 in the perfect crystal)", "Ga–Ga 4.13 → 3.04 (4.01 in the perfect crystal)", "Ga–Ga 4.13 → 3.83 (4.01 in the perfect crystal)", "Ga–Ga 4.36 → 3.95 (4.01 in the perfect crystal)", "Ga–Ga 4.36 → 4.36 (4.01 in the perfect crystal)", "Ga–Ga 4.70 → 4.18 (4.01 in the perfect crystal)"], "columns": "atom | place at x = 0, in Å from the defect's middle | move to x = 1, in Å | moments at x = 0 and 1, in μB | Bader charges likewise", "nearest_atoms": ["Ga1 | 0.96 -0.70 0.70 | -0.43 0.08 0.19 | 0.00 0.22 | 0.46 0.34", "O1 | -1.00 1.87 -1.87 | -0.02 0.01 -0.01 | 0.00 0.00 | -1.31 -1.31", "Ga2 | -1.95 0.45 -2.87 | -0.01 0.00 0.00 | 0.00 0.00 | 1.09 1.09", "Ga3 | -1.95 2.88 -0.45 | -0.03 -0.01 0.00 | 0.00 0.00 | 1.09 1.08", "Ga4 | 0.45 2.86 -2.86 | -0.02 0.00 0.00 | 0.00 0.00 | 1.07 1.08", "As1 | 2.09 1.43 1.31 | -0.05 -0.04 0.03 | 0.00 0.01 | -0.83 -0.81", "As2 | 2.09 -1.31 -1.43 | -0.15 0.06 0.14 | 0.00 0.00 | -0.82 -0.79", "Ga5 | 0.82 -2.60 2.60 | 0.05 -0.04 0.04 | 0.00 0.15 | 0.63 0.61", "Ga6 | -2.34 -2.94 -0.38 | 0.03 0.06 0.04 | 0.00 0.02 | 0.74 0.73", "Ga7 | -2.34 0.38 2.94 | 0.41 -0.24 -0.42 | 0.00 0.16 | 0.74 0.61", "As3 | 2.19 -4.16 1.29 | 0.01 -0.03 0.00 | 0.00 0.06 | -0.80 -0.80", "As4 | -3.42 1.56 1.13 | 0.02 -0.01 0.00 | 0.00 0.06 | -0.81 -0.80", "As5 | -3.54 -1.32 4.14 | 0.14 0.06 -0.13 | 0.00 0.01 | -0.80 -0.79", "As6 | -0.64 1.55 4.17 | -0.01 -0.03 -0.06 | 0.00 0.02 | -0.80 -0.80"]}, "curves_in_HSE06": {"columns": "x | Q in u½Å | the cell's energy in eV above its own minimum, of O_As–v_As(+2) | of O_As–v_As(+1). Brackets mark a point that the curve leaves out, as one charge's electrons are changing their state there or before it, and a dash one that wasn't obtained.", "points": ["-1.67 | -12.86 | 2.585 | –", "-1.24 | -9.53 | 1.402 | –", "-0.84 | -6.42 | 0.616 | (1.261)", "-0.44 | -3.40 | 0.164 | 0.804", "0.00 | 0.00 | 0.000 | 0.398", "0.17 | 1.28 | 0.020 | 0.283", "0.33 | 2.56 | 0.077 | 0.187", "0.50 | 3.84 | 0.164 | 0.109", "0.67 | 5.12 | 0.273 | 0.051", "0.83 | 6.41 | 0.396 | 0.014", "1.00 | 7.69 | 0.529 | 0.000", "1.47 | 11.31 | (1.053) | 0.232", "1.69 | 13.00 | (1.605) | 0.725", "1.85 | 14.25 | (2.395) | 1.493", "2.00 | 15.36 | – | 2.708"]}, "host_crystal": {"primitive_cell_Å": ["2.8340 -2.8341 0.0000", "-2.8340 0.0000 -2.8340", "2.8340 2.8341 0.0000"], "supercell_matrix": [[3, 6, 3], [3, 0, 3], [3, 0, -3]], "nearest_image_Å": 17, "means_over_directions_in_r²SCAN": {"optical_permittivity": 11.67, "static_permittivity": 13.6, "mean_longitudinal_optical_phonon_meV": 36}, "masses_of_one_band_and_valley_in_HSE06": {"electron": {"density_of_states": 0.061, "harmonic_mean": 0.061}, "hole": {"density_of_states": 0.58, "harmonic_mean": 0.13}}}, "notes_on_the_results": {"notes_with_values_in_HSE06_unless_they_name_another_method": ["This O_As–v_As(+2) lies 0.03 eV above the lowest that was found at that charge, though at one k-point that may only reflect how it's turned. The level between the two charges' lowest states is at 0.47 eV from the valence band's edge.", "O_As–v_As(+1) is never the lowest charge (a negative U), by at least 0.05 eV: +2 and 0 are equal at 0.42 eV from the valence band's edge.", "In HSE06, DD-r²SCAN and r²SCAN an atom moves by over 0.6 Å, so one straight vibration describes the change only roughly.", "In this host bonds that should be equal can come out slightly unequal. "]}, "run_times": ["HSE06 relaxation and search for lower electronic states in our DFT code, 3 runs (215 atoms): 47 to 59 s each on one H100.", "HSE06 in our DFT code: both charges' relaxations, the points of both curves, and the searches for lower electronic states (215 atoms): 581 s on one H100.", "HSE06 relaxation of the perfect supercell, and band edges in the primitive cell, in our DFT code (216 atoms): 16 s on one H100.", "HSE06 electron–phonon couplings with the band edges in our DFT code (215 atoms): 570 s on one H100.", "DD-r²SCAN in our DFT code: both charges' relaxations, the points of both curves, and the searches for lower electronic states (215 atoms): 688 s on one H100.", "DD-r²SCAN relaxation of the perfect supercell, and band edges in the primitive cell, in our DFT code (216 atoms): 33 s on one H100.", "HISS in our DFT code: both charges' relaxations, the points of both curves, and the searches for lower electronic states (215 atoms): 574 s on one H100.", "HISS relaxation of the perfect supercell, and band edges in the primitive cell, in our DFT code (216 atoms): 32 s on one H100.", "r²SCAN in our DFT code: both charges' relaxations, the points of both curves, and the searches for lower electronic states (215 atoms): 3,535 s on 32 vCPUs (Intel Xeon 6975P-C).", "r²SCAN relaxation of the perfect supercell, and band edges in the primitive cell, in our DFT code (216 atoms): 182 s on 32 vCPUs (Intel Xeon)."]}